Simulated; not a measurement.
{"formula": "LaFeGeSi", "space_group": "P2_1/m", "property": "electric field gradients and quadrupole couplings", "method": {"name": "r²SCAN", "program": "dft", "known_error": "In our tests on 74 crystals, none a known magnet or with a U, 83 quadrupole couplings lay typically 10% from the measured ones, but small ones can be far off, and in four salts with nearly degenerate d orbitals Fe's Mössbauer splittings were mostly 1.6 to 3 times too large."}, "notes": ["The gradients are for atoms at rest. Vzz is the tensor's principal value of largest size. A coupling is the size of eQVzz/h, for the isotope's tabulated quadrupole moment Q (Stone, IAEA, INDC(NDS)-0833, 2021).", "The gradients are those of the magnetic state, whose order, uneven filling of the orbitals or slight distortion can give a site a gradient or an asymmetry that the structure's symmetry forbids. Where it makes a site's atoms differ, the largest is given. An NQR line leaves out the hyperfine field of that order, which would split it.", "The remaining notes are on the crystal's structure and ground state.", "r²SCAN puts the magnetic metals Cr, Fe and Co too low in energy beside many of their compounds, so one that has been made can seem unstable, most of all where that element is among its competing phases.", "A non-collinear magnetic order, of which none was calculated, may be lower.", "r²SCAN can give a metal moments that are too large, or that the real one lacks, and can choose the wrong order."], "caution": "Some of these results are doubtful; see the notes after them.", "values": {"sites": {"La": {"Vzz_1e21_V_per_m2": 3.03, "asymmetry": 0.33, "Vzz_axis": "at 58° to its shortest bond (to Si)", "isotope": "139La", "quadrupole_coupling_size_MHz": 15.1, "highest_NQR_line_MHz": 3.19}, "Fe": {"Vzz_1e21_V_per_m2": 3.68, "asymmetry": 0.71}, "Ge": {"Vzz_1e21_V_per_m2": -9.82, "asymmetry": 0.71, "isotope": "73Ge", "quadrupole_coupling_size_MHz": 46.5, "highest_NQR_line_MHz": 7.43}, "Si": {"Vzz_1e21_V_per_m2": 1.33, "asymmetry": 0.29}}}, "structure": {"cell": {"a": 4.454, "b": 4.151, "c": 8.487, "beta": 103.52}, "sites": [["La", "2e", 0.1091, 0.25, 0.2083], ["Fe", "2e", 0.3813, 0.25, 0.6052], ["Ge", "2e", 0.446, 0.25, 0.902], ["Si", "2e", 0.8263, 0.25, 0.5044]], "relaxed_in": "r²SCAN", "starting_structure": "a calculated one from the Open Quantum Materials Database"}, "ground_state": {"method": "r²SCAN", "program": "dft", "energy_above_hull_meV_per_atom": 15, "magnetic_order": "antiferromagnetic"}, "notes_on_the_results": {"notes": ["At Fe, Ge and Si, a coarser mesh of k-points may change the gradient by up to a quarter, or by 0.04 × 10²¹ V/m² where it is small.", "The remaining notes are on the crystal's structure and ground state.", "In its magnetic order, a distortion strains the crystal by up to 0.2% and shifts atoms by up to 0.03 Å, which is averaged out in the structure that is given."]}, "run_times": {"this_property": ["r²SCAN single point with electric field gradients, 2 runs (16 atoms, spin-polarised): 2.4 min (320 k-points) and 4.7 min (672 k-points) on 16 vCPUs (AMD EPYC)."]}}